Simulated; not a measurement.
{"formula": "TiSb", "space_group": "P6_3/mmc", "property": "Mössbauer parameters", "of": {"nucleus": "121Sb"}, "method": {"name": "r²SCAN", "program": "dft", "known_error": "In our tests its isomer shifts missed 16 measured ones by 0.5 mm/s on average, and its quadrupole couplings missed 83 measured ones of various elements, three of them Sb's, by 10% in the median."}, "notes": ["The parameters are for atoms at rest. The coupling is eQVzz, for a tabulated quadrupole moment Q of −543 mb (Stone, IAEA, INDC(NDS)-0833, 2021).", "The hyperfine field rests on the calculated magnetic order, leaves out its orbital and dipolar parts, and isn't given as a value. At Sb in Pd₂MnSb it was 15% too large (Phys. Rev. C 13, OSTI 7362589).", "The isomer shift is against InSb, from the density at the nucleus by a straight line that is fitted to measured shifts. In our tests that line put InSb itself at +0.47 mm/s, and not at zero. How well it ranks similar crystals hasn't been tested.", "Spin–orbit coupling is left out, which can move the gradients at and beside Sb. In our tests it moved some heavy elements' by next to nothing, and Bi's in Bi₂Se₃ by over half.", "The gradients are those of the magnetic state, whose order, uneven filling of the orbitals or slight distortion can give a site a gradient or an asymmetry that the structure's symmetry forbids."], "caution": "The crystal's structure or ground state is in some doubt; see the notes after the results.", "structure": {"cell": {"a": 4.053, "c": 6.194}, "sites": [["Ti", "2a", 0, 0, 0], ["Sb", "2c", "1/3", "2/3", 0.25]], "relaxed_in": "r²SCAN", "starting_structure": "a measured one from the Crystallography Open Database"}, "values": {"sites": {"Sb": {"isomer_shift_mm_per_s": 1.33, "quadrupole_coupling_mm_per_s": -1.53, "Vzz_1e21_V_per_m2": 3.49, "asymmetry": 0.01, "Vzz_axis": "along c", "contact_hyperfine_field_T": null}}}, "ground_state": {"method": "r²SCAN", "program": "dft", "energy_above_hull_meV_per_atom": 0, "magnetic_order": "antiferromagnetic", "kind_of_order_is_decided_in_this_method": false}, "notes_on_the_results": {"notes": ["At Sb the calculation gives a contact hyperfine field of zero.", "By Löwdin's projections, Sb's valence shell holds 1.61 s and 3.86 p electrons, of which the p orbital along the axis of Vzz holds 1.29 electrons, and the two across it 1.29 each on average. These counts move charge from anions to cations, so they compare only between sites with like neighbours, and to about 0.03 electron. So small an imbalance says little about the gradient. In a few test crystals an s electron was worth about −19 mm/s of shift, and a p electron +1.", "The remaining notes are on the crystal's structure and ground state.", "Only estimates put some other structures of this formula higher, so one may still be lower. They rest partly on a stored DFT result in the DFT code's r²SCAN+rVV10, shifted by a fit to the scale of the DFT code's r²SCAN, and partly on structures that a learned potential relaxed, and DFT didn't.", "The magnetic order is undecided, since the lowest states are too close to rank with confidence. DFT often gives a metal weak moments that the real one lacks, so this one's may not be real."]}, "run_times": {"this_property": ["r²SCAN single point with electric field gradients, 2 runs (8 atoms, spin-polarised): 33 s (2,244 k-points) and 54 s (1,078 k-points) on 16 vCPUs.", "r²SCAN single point (8 atoms, 1,408 k-points, spin-polarised): 40 s on 16 vCPUs (AMD EPYC).", "Together these used 34 vCPU-minutes."]}}